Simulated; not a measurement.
{"formula": "NaBa4Sb3O12", "space_group": "Im-3m", "property": "relaxed structure and ground state", "method": {"name": "LDA", "program": "dft", "in_general": "The crystal is relaxed with density functional theory in a plane-wave PAW code, using LDA, the local density approximation, with spin. DFT starts from a learned potential's guess (PET-MAD or PET-OMat) where that lies near the starting structure, and from the starting structure too where the guess goes far. A few collinear magnetic orders are tried wherever a moment survives, and the relaxation keeps the starting symmetry unless such an order lowers it. All this is at 0 K, for perfectly ordered crystals, without zero-point energy, spin–orbit coupling, a Hubbard U or long-range dispersion forces.", "caveats": ["Its PAW files were made for PBE, and in tests two programs' LDA formation energies typically differed by 0.01 eV per atom, and by 0.02 in oxides."]}, "structure": {"cell": {"a": 8.186}, "sites": [["Na", "2a", 0, 0, 0], ["Ba", "8c", 0.25, 0.25, 0.25], ["Sb", "6b", 0, 0.5, 0.5], ["O", "12d", 0.25, 0, 0.5], ["O", "12e", 0.2698, 0, 0]], "relaxed_in": "LDA", "starting_structure": "a measured one from the Crystallography Open Database", "before_relaxation": {"space_group": "Im-3m", "cell": {"a": 8.279}, "sites": [["Na", "2a", 0, 0, 0], ["Ba", "8c", 0.25, 0.25, 0.25], ["Sb", "6b", 0, 0.5, 0.5], ["O", "12d", 0.25, 0, 0.5], ["O", "12e", 0.2714, 0, 0]]}}, "values": {"volume_Å3_per_atom": 13.72, "density_g_per_cm3": 6.84, "formation_energy_eV_per_atom": -2.472, "band_gap_eV": 2.05, "magnetic_order": "none"}, "measured": ["Measured at 298 K: a = 8.279 Å (Reis and Jacobson, Acta Crystallographica C, 1993; COD 2001366). The relaxed volume is 3.3% smaller. In the measured cell, the relaxed fractional coordinates put every atom within 0.02 Å of its measured place."], "notes_on_the_results": {"notes": ["Relaxed NaBa₄Sb₃O₁₂: space group Im-3m, 20 atoms in the primitive cell, 13.72 Å³ per atom, 6.84 g/cm³", "Neighbours: Na has 6 O at 2.21 Å [NaO₆ octahedron]. Ba has 12 O (6 at 2.89 and 6 at 2.90 Å) [BaO₁₂ cuboctahedron]. Sb has 6 O (2 at 1.88 and 4 at 2.05 Å) [SbO₆ octahedron]. O1 has 2 Sb at 2.05 Å (180° apart) and 4 Ba at 2.89 Å. O2 has 1 Sb at 1.88 Å, 1 Na at 2.21 Å and 4 Ba at 2.90 Å. The shortest Na–Ba distance is 3.54 Å and Ba–Sb 3.54 Å.", "Formation energy: −2.472 eV per atom, from bcc Na (space group Im-3m), bcc Ba (space group Im-3m), rhombohedral Sb (space group R-3m) and O₂ molecules.", "Magnetism: no moments survive from a start with parallel spins.", "Band gap (LDA): 2.05 eV. Whether it is direct is left open, since the calculated cell is nearly 4 copies of a smaller one, whose bands it folds together."]}, "run_times": {"this_calculation": ["LDA single point, 2 runs (20 atoms): 10 s (6×6×6 k-mesh) and 12 s (32 k-points, spin-polarised) on 4 vCPUs.", "LDA relaxation (20 atoms, 32 k-points, 5 steps): 29 s on 4 vCPUs (Intel Xeon).", "LDA single point with band energies, 2 runs (20 atoms, 32 k-points): 5 s (bands at 4 k-points) and 10 s (bands at 19 k-points) on 4 vCPUs (AMD EPYC).", "Together these used 4.4 vCPU-minutes."]}}